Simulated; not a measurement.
{"formula": "Y4SbAs2Te", "space_group": "P2/m", "property": "orbital make-up of the electronic states", "method": {"name": "r²SCAN+rVV10, with Löwdin's projections of the states", "program": "our DFT code", "known_error": "In our tests on 61 crystals, our DFT code and VASP agreed within 0.05 eV on a centre and 1 point on a share nine times in ten, but another choice of orbitals often changes a share by 10 to 60% of itself, and typically moves a centre by 0.1 eV, or by 0.3 for an early metal's d and 0.7 for a metal's p."}, "notes": ["Our DFT code projects the states on free atoms' orbitals, made orthogonal by Löwdin's method, and our own script averages over energy, so counts and shares are approximate.", "A shell's centre is the mean energy of the middle 80% of its filled states, over all its element's atoms, and its marks are the means around their 10% and 90% points. Its count includes its share of the bonds, so a formally empty shell has one too.", "Energies are from the Fermi level, and states are counted down to −17 eV. A shell may have gaps between its marks, so its centre is a mean and needn't be a level. Weight in a distant band can pull a mark far out, and the centre too.", "Densities of states are of both spins, and are converged to about 5%, except beside narrow peaks and in dips. Those at the Fermi level are averaged over about 0.1 eV, so beside a steep edge they take in its tail.", "The rest of the states lies in shells that aren't named, such as most elements' outer s, or in no orbital, as between the atoms. Most metals' empty p shells aren't projected on, so their neighbours' counts and shares take in part of that weight.", "The d shell of Y is wide enough to take in part of the neighbours' states, so its weight in the filled states and at the Fermi level can be too high.", "These states are calculated without spin–orbit coupling, which would split Sb 5p and Te 5p."], "structure": {"cell": {"a": 7.294, "b": 4.206, "c": 7.378, "beta": 109.15}, "sites": [["Y", "2m", 0.2373, 0, 0.7255], ["Y", "2n", 0.2531, 0.5, 0.2705], ["Sb", "1a", 0, 0, 0], ["As", "1f", 0, 0.5, 0.5], ["As", "1g", 0.5, 0, 0.5], ["Te", "1e", 0.5, 0.5, 0]], "relaxed_in": "r²SCAN+rVV10", "starting_structure": "a calculated one from the Alexandria database"}, "values": {"filled_shells": {"Y 4d": {"electrons_per_atom": 2.0, "centre_eV": null, "lower_mark_eV": null, "upper_mark_eV": -1.0}, "Sb 5s": {"electrons_per_atom": 1.5, "centre_eV": -9.59, "lower_mark_eV": -9.8, "upper_mark_eV": -8.7}, "Sb 5p": {"electrons_per_atom": 3.9, "centre_eV": -2.61, "lower_mark_eV": -4.4, "upper_mark_eV": -1.6}, "As 4s": {"electrons_per_atom": 1.5, "centre_eV": -11.25, "lower_mark_eV": -11.5, "upper_mark_eV": -10.7}, "As 4p": {"electrons_per_atom": 4.0, "centre_eV": -3.17, "lower_mark_eV": -4.5, "upper_mark_eV": -2.2}, "Te 5s": {"electrons_per_atom": 1.6, "centre_eV": -12.49, "lower_mark_eV": -12.7, "upper_mark_eV": -11.8}, "Te 5p": {"electrons_per_atom": 4.5, "centre_eV": -4.12, "lower_mark_eV": -5.1, "upper_mark_eV": -2.6}}, "states_at_the_fermi_level_per_eV_per_atom": 0.24, "mean_states_per_eV_per_atom_in_ranges_from_the_fermi_level": {"−1.5 to 0 eV": 0.14, "−0.3 to 0 eV": 0.2, "0 to 0.3 eV": 0.34, "0 to 1.5 eV": 0.45}, "shares_at_the_fermi_level_percent": {"Y 4d": 81, "As 4p": 6, "Sb 5p": 5, "Te 5p": 3, "the rest": 5}, "states_at_the_fermi_level_per_eV_per_atom_of_its_element": {"Y 4d": 0.39, "Sb 5s": 0.002, "Sb 5p": 0.086, "As 4s": 0.002, "As 4p": 0.055, "Te 5s": 0.002, "Te 5p": 0.061}}, "ground_state": {"method": "r²SCAN+rVV10", "program": "our DFT code", "energy_above_hull_meV_per_atom": 10, "magnetic_order": "none"}, "notes_on_the_results": {"notes": ["Part of Y 4d lies far down, among the s bands, which pull its lower mark down to −9.0 eV, and can pull its centre too, which comes out at −3.37 eV, so neither is given as a value.", "Within 1.5 eV of the Fermi level the density of states, per eV and atom and averaged over about 0.1 eV, is highest (0.67) at the upper end of that range. Within 1.5 eV of the Fermi level it is lowest (0.062) at −0.85 eV."]}, "run_times": {"this_property": ["Our DFT code, r²SCAN+rVV10 single point with density of states (8 atoms, 225 k-points, 1,600-point k-mesh for the density of states): 41 s on 16 vCPUs (AMD EPYC)."]}}